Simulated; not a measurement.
{"formula": "Ca2Pd15Ag2", "space_group": "R-3m", "property": "optical response and colour of a metal", "method": {"name": "r²SCAN", "program": "dft", "known_error": "In our tests on 21 metals, its reflectance near 633 nm missed the measured one by 4 percentage points in the median, but by 19 to 28 in copper, TiN and AuAl₂, and in an earlier test by 38 in VN."}, "notes": ["The spectrum is that of independent particles, without local fields or spin–orbit coupling. The free electrons' damping isn't calculated, but taken as 0.1 eV. The transitions between bands are smeared by 0.1 eV, and their lifetimes, which would smooth peaks and dips, are left out.", "A reflectance is a flat surface's at normal incidence, and the colour is that of its mirror reflection in daylight. They and ε are means over polarisations. The film is free-standing and has that mean ε, and the sunlight is AM1.5G. The sphere is far smaller than the wavelength, and a value for a range is a mean over photon energy.", "The lowest plasmon is taken as the first energy at which ε₁ rises through zero with an ε₂ under 2, or under 5 if that zero is sharp. The strongest peak of energy loss can lie far higher."], "structure": {"cell": {"a": 9.136, "c": 13.457}, "sites": [["Ca", "6c", 0, 0, 0.3436], ["Pd", "9d", 0.5, 0, 0.5], ["Pd", "18f", 0.3073, 0, 0], ["Pd", "18h", 0.1645, 0.8355, 0.4896], ["Ag", "6c", 0, 0, 0.0997]], "relaxed_in": "r²SCAN", "starting_structure": "a calculated one from the Alexandria database"}, "values": {"unscreened_plasma_energy_of_free_electrons_eV": 3.24, "least_unscreened_plasma_energy_over_polarisations_eV": 3.12, "polarisation_of_plasmon_and_onset": "none, as they are those of the mean ε", "lowest_plasmon_eV": 7.67, "interband_onset_eV": null, "reflectance_percent": {"450 nm": 53, "550 nm": 60, "633 nm": 64, "650 nm": 64}, "permittivity_at_633_nm": {"ε1": -9.4, "ε2": 16}, "interband_ε2": {"0.5 eV": 86, "0.75 eV": 59, "1 eV": 45, "1.25 eV": 31, "1.5 eV": 23, "2 eV": 16, "3 eV": 11, "5 eV": 4.8}, "plasmonic_quality_−ε1/ε2_at_633_nm": 0.57, "colour_CIELAB": {"L*": 82, "a*": 1, "b*": 6, "C*": 6}, "sunlight_absorbed_by_an_opaque_piece_percent": 33, "daylight_through_a_10_nm_film_percent": 29, "width_of_hyperbolic_range_eV": 0.0, "absorption_of_a_small_sphere_in_water_um2_per_um3": {"400 to 700 nm": 20, "700 to 1350 nm": 4.4}, "mean_interband_ε2_from_800_to_2500_nm": 45}, "ground_state": {"method": "r²SCAN", "program": "dft", "energy_above_hull_meV_per_atom": 23, "magnetic_order": "none"}, "notes_on_the_results": {"notes": ["The free electrons' plasma energy is 3.24 eV (3.3 across c and 3.1 along c). With the transitions between bands, the lowest plasmon lies at 7.67 eV, where the mean ε₁ rises through zero and ε₂, with the free electrons' part, is 1.7. By axis, the lowest plasmons are: 7.67 eV across c and 7.66 eV along c.", "The mean ε₂ of the transitions between bands is already over 1 at 0.3 eV, the lowest energy that is looked at, so no onset is given. A clear window, in which it stays under 1 just above the plasmon, is looked for only where the plasmon lies under 5 eV.", "At 633 nm, depending on the polarisation, it reflects 61% across c and 68% along c, a contrast of 7 points.", "The absorption of a small sphere of it in water has no strong, clear peak between 0.5 and 5 eV, but rises to 108 μm² per μm³ by 5 eV. The sphere's plasmon needs ε₁ near −3.5 and a small ε₂."]}, "run_times": {"this_property": ["r²SCAN single point with independent-particle optics (19 atoms, 200 k-points, 347 bands, k·p interpolation between the k-points): 11 min on 4 vCPUs (Intel Xeon)."]}}